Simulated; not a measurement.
{"formula": "Tl2PbCu(NO2)6", "space_group": "Fmmm", "property": "electric field gradients and quadrupole couplings", "method": {"name": "r²SCAN+U (U = 3 eV on Cu)", "program": "dft", "known_error": "In our tests on 74 crystals, none a known magnet or with a U, 83 quadrupole couplings lay typically 10% from the measured ones, but small ones can be far off, and in four salts with nearly degenerate d orbitals Fe's Mössbauer splittings were mostly 1.6 to 3 times too large."}, "notes": ["The gradients are for atoms at rest. Vzz is the tensor's principal value of largest size. A coupling is the size of eQVzz/h, for the isotope's tabulated quadrupole moment Q (Stone, IAEA, INDC(NDS)-0833, 2021). A site's number counts its element's sites in the structure's order.", "Spin–orbit coupling is left out, which can move the gradients at and beside Tl and Pb. In our tests it moved some heavy elements' by next to nothing, and Bi's in Bi₂Se₃ by over half.", "We haven't compared a gradient at Tl and Pb with measurement, so the known error doesn't cover it.", "The gradients are those of the magnetic state, whose order, uneven filling of the orbitals or slight distortion can give a site a gradient or an asymmetry that the structure's symmetry forbids. Where it makes a site's atoms differ, the largest is given. An NQR line leaves out the hyperfine field of that order, which would split it.", "The remaining notes are on the crystal's structure and ground state.", "In our tests on ten oxides and oxychlorides of divalent Cu, the gap in r²SCAN with a U missed measured ones by 0.4 eV on average, and was from 1.0 too narrow to 0.4 too wide.", "r²SCAN+U can choose the wrong magnetic order, or give one to a crystal that really has none.", "Where Cu is beyond divalent, the gap and the moments can be false: r²SCAN with a U gave both to LaCuO₃, whose films are paramagnetic metals (Wang et al., arXiv:2504.07369, 2025).", "With a U, an order of the d orbitals can distort a crystal far more than it really does."], "caution": "The crystal's structure or ground state is in some doubt; see the notes after the results.", "values": {"sites": {"Tl": {"Vzz_1e21_V_per_m2": -2.35, "asymmetry": 0.61}, "Pb": {"Vzz_1e21_V_per_m2": -9.18, "asymmetry": 0.13}, "Cu": {"Vzz_1e21_V_per_m2": -15.3, "asymmetry": 0.15, "Vzz_axis": "along c", "isotope": "63Cu", "quadrupole_coupling_size_MHz": 81.6, "highest_NQR_line_MHz": 41.0}, "N1": {"Vzz_1e21_V_per_m2": -9.38, "asymmetry": 0.27, "isotope": "14N", "quadrupole_coupling_size_MHz": 4.64, "highest_NQR_line_MHz": 3.79}, "N2": {"Vzz_1e21_V_per_m2": -9.2, "asymmetry": 0.26, "isotope": "14N", "quadrupole_coupling_size_MHz": 4.55, "highest_NQR_line_MHz": 3.71}, "N3": {"Vzz_1e21_V_per_m2": -11.1, "asymmetry": 0.3, "isotope": "14N", "quadrupole_coupling_size_MHz": 5.5, "highest_NQR_line_MHz": 4.54}, "O1": {"Vzz_1e21_V_per_m2": -19.0, "asymmetry": 0.57, "isotope": "17O", "quadrupole_coupling_size_MHz": 11.8, "highest_NQR_line_MHz": 3.34}, "O2": {"Vzz_1e21_V_per_m2": -19.3, "asymmetry": 0.61, "isotope": "17O", "quadrupole_coupling_size_MHz": 12.0, "highest_NQR_line_MHz": 3.38}, "O3": {"Vzz_1e21_V_per_m2": -19.6, "asymmetry": 0.59, "isotope": "17O", "quadrupole_coupling_size_MHz": 12.1, "highest_NQR_line_MHz": 3.43}}}, "structure": {"cell": {"a": 10.523, "b": 10.56, "c": 11.066}, "sites": [["Tl", "8f", 0.25, 0.25, 0.25], ["Pb", "4a", 0, 0, 0], ["Cu", "4b", 0, 0, 0.5], ["N", "8g", 0.3056, 0, 0], ["N", "8h", 0, 0.3052, 0], ["N", "8i", 0, 0, 0.2897], ["O", "16m", 0, 0.1007, 0.2302], ["O", "16n", 0.2452, 0, 0.0963], ["O", "16o", 0.1013, 0.245, 0]], "relaxed_in": "r²SCAN+U (U = 3 eV on Cu)", "starting_structure": "a measured one from the Crystallography Open Database"}, "ground_state": {"method": "r²SCAN+U", "program": "dft", "energy_above_hull_meV_per_atom": 128, "magnetic_order": "antiferromagnetic"}, "notes_on_the_results": {"notes": ["By Löwdin's projections, Cu's d orbitals hold 9.41 electrons, and dxy + dx²−y² − (dxz + dyz)/2 − dz² is −0.49, with z along the axis of Vzz. These counts move charge from anions to cations, so they compare only between sites with like neighbours, and to about 0.03 electron. A positive imbalance makes Vzz more positive, but uneven p orbitals, which aren't counted, often outweigh it.", "The remaining notes are on the crystal's structure and ground state.", "The crystal's relaxation began in space group Fm-3 with 22 atoms in the primitive cell, and didn't keep that symmetry.", "The electrons with a U may settle in several states, and this is the lowest that a search found in this cell.", "The ground state's band edges weren't searched for again with spin–orbit coupling, so its gap with that may be too wide."]}, "run_times": {"this_property": ["r²SCAN+U single point with electric field gradients (44 atoms, 64 k-points, spin-polarised): 82 s on 16 vCPUs (AMD EPYC).", "r²SCAN+U single point (44 atoms, 64 k-points, spin-polarised): 2.0 min on 16 vCPUs (AMD EPYC).", "Together these used 55 vCPU-minutes."]}}